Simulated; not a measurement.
{"formula": "CaCu9Ge4", "space_group": "I4/mcm", "property": "Bader charges", "method": {"name": "r²SCAN, with Bader's analysis of the density", "program": "our DFT code", "known_error": "In our tests on over 100 crystals, our DFT code's and VASP's mean charges of an element differed by 0.01 e in the median, and by about 0.3 e at most, in perchlorates, where our DFT code's match a calculation with all the electrons."}, "notes": ["A Bader charge is not an oxidation state: in a salt it's usually smaller, and in an alloy it also counts how the atoms share the space.", "Our own script averages the atoms' charges, and gives any maximum of the density on a bond between two like atoms of a non-metal or metalloid to those atoms.", "Electrons between the atoms, as in an electride, count as an atom's unless the density has a maximum there."], "values": {"mean_charges_e": {"Ca": 1.46, "Cu": -0.06, "Ge": -0.22}, "mean_basin_volumes_Å3": {"Ca": 14.3, "Cu": 12.8, "Ge": 17.0}}, "structure": {"cell": {"a": 8.178, "c": 11.796}, "sites": [["Ca", "4a", 0, 0, 0.25], ["Cu", "4d", 0, 0.5, 0], ["Cu", "16k", 0.0626, 0.2024, 0], ["Cu", "16l", 0.118, 0.618, 0.3211], ["Ge", "16l", 0.1792, 0.6792, 0.1218]], "relaxed_in": "r²SCAN", "starting_structure": "a calculated one from the Alexandria database"}, "ground_state": {"method": "r²SCAN", "program": "our DFT code", "energy_above_hull_meV_per_atom": 0, "magnetic_order": "none"}, "run_times": {"this_property": ["Our DFT code, r²SCAN single point with Bader charges (28 atoms, 6×6×6 k-mesh): 47 s on 16 vCPUs (Intel Xeon)."]}}